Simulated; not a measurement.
{"formula": "C11H21AlO6", "space_group": "P-1", "property": "band gap", "method": {"name": "HSE06, without phonons or spin–orbit coupling, but for the values that name the coupling", "program": "dft", "known_error": "In our tests on crystals of molecules or rare-gas atoms, HSE06's gap was 2 to 4.6 eV narrower than our G₀W₀'s and 3.8 narrower than one measured band gap, though 0.3 above one edge of absorption."}, "notes": ["Coordinates of k are in the reciprocal axes of the conventional cell."], "values": {"band_gap_eV": 5.11, "gap_type": "direct", "valence_top_at": "zone-boundary point k = (0.5, 0, 0.5)", "conduction_bottom_at": "zone-boundary point k = (0.5, 0, 0.5)", "least_direct_gap_eV": 5.11, "band_gap_with_spin_orbit_eV": 5.11}, "structure": {"cell": {"a": 8.023, "b": 8.784, "c": 12.209, "alpha": 70.6, "beta": 71.81, "gamma": 62.86}, "sites": [["Al", "2i", 0.0673, 0.1374, 0.4148], ["H", "2i", 0.038, 0.7916, 0.2706], ["H", "2i", 0.0761, 0.5816, 0.501], ["H", "2i", 0.0941, 0.5229, 0.651], ["H", "2i", 0.0856, 0.5879, 0.9346], ["H", "2i", 0.1641, 0.2273, 0.6218], ["H", "2i", 0.1478, 0.5464, 0.134], ["H", "2i", 0.1907, 0.1056, 0.7681], ["H", "2i", 0.2208, 0.7261, 0.0755], ["H", "2i", 0.2534, 0.6055, 0.5407], ["H", "2i", 0.3049, 0.909, 0.6324], ["H", "2i", 0.2897, 0.522, 0.3139], ["H", "2i", 0.3504, 0.5325, 0.0191], ["H", "2i", 0.4025, 0.1046, 0.2797], ["H", "2i", 0.3963, 0.1059, 0.425], ["H", "2i", 0.4101, 0.3474, 0.695], ["H", "2i", 0.3621, 0.773, 0.264], ["H", "2i", 0.4208, 0.9147, 0.3944], ["H", "2i", 0.4357, 0.0699, 0.8507], ["H", "2i", 0.4643, 0.3363, 0.2566], ["H", "2i", 0.4826, 0.1543, 0.9462], ["H", "2i", 0.4955, 0.6039, 0.6304], ["C", "2i", 0.0846, 0.6936, 0.9631], ["C", "2i", 0.088, 0.8481, 0.767], ["C", "2i", 0.1036, 0.6203, 0.568], ["C", "2i", 0.1142, 0.14, 0.698], ["C", "2i", 0.1209, 0.1902, -0.0058], ["C", "2i", 0.1507, 0.9749, 0.6632], ["C", "2i", 0.2091, 0.6208, 0.0541], ["C", "2i", 0.3481, 0.0583, 0.373], ["C", "2i", 0.4127, 0.1895, 0.8727], ["C", "2i", 0.4431, 0.4459, 0.2896], ["C", "2i", 0.4867, 0.3048, 0.7674], ["O", "2i", 0.0249, 0.2053, 0.24], ["O", "2i", 0.0493, 0.0085, 0.5772], ["O", "2i", 0.1611, 0.8012, 0.8612], ["O", "2i", 0.194, 0.0339, 0.0325], ["O", "2i", 0.2095, 0.2853, 0.91], ["O", "2i", 0.4668, 0.4517, 0.8017]], "relaxed_in": "r²SCAN+rVV10", "starting_structure": "a measured one from the Crystallography Open Database"}, "ground_state": {"method": "r²SCAN+rVV10", "program": "dft", "energy_above_hull_meV_per_atom": 240, "band_gap_eV": 3.99, "magnetic_order": "none"}, "notes_on_the_results": {"notes": ["The valence bands are as high at the zone-boundary point k = (0.5, 0, 0), to within 0.01 eV.", "Spin–orbit coupling doesn't change the gap in r²SCAN on this structure, and so is taken not to change HSE06's.", "The remaining notes are on the crystal's structure and ground state.", "Its volume ends 6% smaller than in the measured structure from which it began. The calculation leaves out thermal and zero-point expansion."]}, "run_times": {"this_property": ["HSE06 single point with band energies (78 atoms, 12 k-points, bands at 6 k-points): 48 s on 32 vCPUs (Intel Xeon).", "r²SCAN single point, 2 runs (78 atoms): 6 s (18 k-points) and 32 s (75 k-points) on 16 vCPUs.", "r²SCAN single point with band energies, 2 runs (78 atoms, 18 k-points): 22 s (bands at 14 k-points) and 47 s (bands at 70 k-points) on 16 vCPUs (Intel Xeon).", "r²SCAN+SOC single point with band energies (78 atoms, 18 k-points, with a search for the band edges over many further k-points): 70 s on 16 vCPUs (Intel Xeon).", "Together these used 73 vCPU-minutes.", "Of these, the runs added for a study of the band edges with spin–orbit coupling (methods run: r²SCAN, r²SCAN+SOC) used 47 vCPU-minutes.", "A calculation may also rest on runs that weren't added for it."]}}